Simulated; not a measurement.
{"formula": "NbPd7", "space_group": "I4/mmm", "property": "orbital make-up of the electronic states", "method": {"name": "r²SCAN, with Löwdin's projections of the states", "program": "our DFT code", "known_error": "In our tests on 61 crystals, our DFT code and VASP agreed within 0.05 eV on a centre and 1 point on a share nine times in ten, but another choice of orbitals often changes a share by 10 to 60% of itself, and typically moves a centre by 0.1 eV, or by 0.3 for an early metal's d and 0.7 for a metal's p."}, "notes": ["Our DFT code projects the states on free atoms' orbitals, made orthogonal by Löwdin's method, and our own script averages over energy, so counts and shares are approximate.", "A shell's centre is the mean energy of the middle 80% of its filled states, over all its element's atoms, and its marks are the means around their 10% and 90% points. Its count includes its share of the bonds, so a formally empty shell has one too.", "Energies are from the Fermi level, and states are counted down to −12 eV, or −17 for Nb 4d. A shell may have gaps between its marks, so its centre is a mean and needn't be a level. Weight in a distant band can pull a mark far out, and the centre too.", "Densities of states are of both spins, and are converged to about 5%, except beside narrow peaks and in dips. Those at the Fermi level are averaged over about 0.1 eV, so beside a steep edge they take in its tail.", "The rest of the states lies in shells that aren't named, such as most elements' outer s, or in no orbital, as between the atoms. Most metals' empty p shells aren't projected on, so their neighbours' counts and shares take in part of that weight."], "structure": {"cell": {"a": 3.952, "c": 15.49}, "sites": [["Nb", "2a", 0, 0, 0], ["Pd", "2b", 0, 0, 0.5], ["Pd", "4e", 0, 0, 0.2516], ["Pd", "8g", 0, 0.5, 0.1213]], "relaxed_in": "r²SCAN", "starting_structure": "a calculated one from the Alexandria database"}, "values": {"filled_shells": {"Nb 4d": {"electrons_per_atom": 3.9, "centre_eV": -3.53, "lower_mark_eV": -5.5, "upper_mark_eV": -1.1}, "Pd 4d": {"electrons_per_atom": 9.3, "centre_eV": -2.96, "lower_mark_eV": -5.1, "upper_mark_eV": -0.9}}, "states_at_the_fermi_level_per_eV_per_atom": 0.41, "mean_states_per_eV_per_atom_in_ranges_from_the_fermi_level": {"−1.5 to 0 eV": 1.21, "−0.3 to 0 eV": 0.44, "0 to 0.3 eV": 0.51, "0 to 1.5 eV": 0.69}, "shares_at_the_fermi_level_percent": {"Pd 4d": 66, "Nb 4d": 17, "the rest": 16}, "states_at_the_fermi_level_per_eV_per_atom_of_its_element": {"Nb 4d": 0.56, "Pd 4d": 0.31}}, "ground_state": {"method": "r²SCAN", "program": "our DFT code", "energy_above_hull_meV_per_atom": 22, "magnetic_order": "none"}, "notes_on_the_results": {"notes": ["Within 1.5 eV of the Fermi level the density of states, per eV and atom and averaged over about 0.1 eV, is highest (1.67) at −0.75 eV. Within 1.5 eV of the Fermi level it is lowest (0.39) at −0.05 eV."]}, "run_times": {"this_property": ["Our DFT code, r²SCAN single point with density of states (8 atoms, 9×9×9 k-mesh, 17×17×17 k-mesh for the density of states): 21 s on 16 vCPUs (AMD EPYC)."]}}